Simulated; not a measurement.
{"formula": "VRhAl5", "space_group": "P4/mmm", "property": "plasma frequency and Fermi velocity", "method": {"name": "r²SCAN", "program": "The DFT code and BoltzTraP2 26.3.1", "known_error": "In our tests on 28 metals, its plasma frequencies missed the measured ones by 13% in the median and were mostly too high, most of all in the magnets Fe and FeSn, at 1.7 and 2.6 times the measured."}, "notes": ["BoltzTraP2 interpolated the bands from 180 irreducible k-points. The sums over the Fermi surface are at 300 K, without spin–orbit coupling. The plasma frequency is Drude's, unscreened. All electrons are taken to have one mean free path λ, which isn't calculated. Correlations that make electrons heavier are left out.", "These are the figures of the magnetic order that is given, and can change much with that order.", "The remaining notes are on the crystal's structure and ground state.", "r²SCAN can give a metal moments that are too large, or that the real one lacks, and can choose the wrong order."], "caution": "The crystal's structure or ground state is in some doubt; see the notes after the results.", "values": {"plasma_frequency_eV": 4.54, "rms_fermi_velocity_1e5_m_per_s": 5.62, "resistivity_times_mean_free_path_1e-16_ohm_m2": 14.6, "lowest_plasma_frequency_eV": 4.18, "highest_plasma_frequency_eV": 4.71, "resistivity_times_mean_free_path_along_best_axis_1e-16_ohm_m2": 13.4, "resistivity_times_mean_free_path_along_worst_axis_1e-16_ohm_m2": 18.0, "spin_polarisation_of_current_percent": -3}, "structure": {"cell": {"a": 4.152, "c": 6.364}, "sites": [["V", "1a", 0, 0, 0], ["Rh", "1b", 0, 0, 0.5], ["Al", "1c", 0.5, 0.5, 0], ["Al", "4i", 0, 0.5, 0.2831]], "relaxed_in": "r²SCAN", "starting_structure": "a calculated one from the Alexandria database"}, "ground_state": {"method": "r²SCAN", "program": "dft", "energy_above_hull_meV_per_atom": 73, "magnetic_order": "ferromagnetic", "kind_of_order_is_decided_in_this_method": false}, "notes_on_the_results": {"notes": ["The plasma frequency is 4.71 eV in the ab plane and 4.18 along c, with a root mean square of 4.54.", "The resistivity times λ is 13.4 × 10⁻¹⁶ Ω m² in the ab plane and 18.0 along c, with a harmonic mean of 14.6.", "The mean plasma frequency is 3.16 eV for the majority spin and 3.26 eV for the minority spin, which add in squares. In these sums the two spins have 0.24 and 0.15 states per eV and atom, with root-mean-square velocities of 5.01 and 6.47 × 10⁵ m/s. With one relaxation time, the current's spin polarisation is 3%, in favour of the minority spin.", "The remaining notes are on the crystal's structure and ground state.", "The magnetic order is undecided, since the lowest states are too close to rank with confidence."]}, "run_times": {"this_property": ["r²SCAN single point with band energies, 3 runs (7 atoms, 784 k-points, spin-polarised): from 7 s (bands at 75 k-points) to 21 s (bands at 320 k-points) on 16 vCPUs (Intel Xeon), summing to 41 s.", "BoltzTraP2, band interpolation and Boltzmann transport, 2 runs (7 atoms, 9 bands): 15 s (75 irreducible k-points) and 16 s (180 irreducible k-points) on 4 vCPUs (AMD EPYC).", "Together these used 13 vCPU-minutes."]}}